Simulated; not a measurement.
{"formula": "La3Pt2AuIn3", "space_group": "P-62m", "property": "Mössbauer parameters", "of": {"nucleus": "197Au"}, "method": {"name": "r²SCAN", "program": "dft", "known_error": "Those of linear gold(I) were 11 to 38% too small, and those of square-planar gold(III) up to 1.9 mm/s off, most of all where the measured one is near zero."}, "notes": ["Spin–orbit coupling is left out, which can move the gradients at and beside Pt, Au and In. In our tests it moved some heavy elements' by next to nothing, and Bi's in Bi₂Se₃ by over half.", "The line was fitted to shifts from −1.47 to +2.45 mm/s, so one outside that range may be further off."], "structure": {"cell": {"a": 7.845, "c": 4.129}, "sites": [["La", "3f", 0.4169, 0, 0], ["Pt", "2d", "1/3", "2/3", 0.5], ["Au", "1a", 0, 0, 0], ["In", "3g", 0.7458, 0, 0.5]], "relaxed_in": "r²SCAN", "starting_structure": "a guess, made by putting other elements into another crystal's structure, and relaxing or resizing it with learned potentials"}, "values": {"sites": {"Au": {"isomer_shift_mm_per_s": null, "quadrupole_splitting_mm_per_s": 0.77, "Vzz_1e21_V_per_m2": 7.22, "asymmetry": 0, "Vzz_axis": "along c"}}}, "ground_state": {"method": "r²SCAN", "program": "dft", "energy_above_hull_meV_per_atom": 0, "magnetic_order": "none"}, "notes_on_the_results": {"notes": ["The parameters are for atoms at rest. Velocities are for the γ ray of 77.3 keV. The splitting has the sign of eQVzz, for the ground level's tabulated quadrupole moment Q of +547 mb (Stone, IAEA, INDC(NDS)-0833, 2021).", "At Au the isomer shift comes out as +4.27 mm/s.", "At Au, a coarser mesh of k-points changes the quadrupole splitting by 0.14 mm/s.", "By Löwdin's projections in the DFT code, Au's d orbitals hold 9.56 electrons, and dxy + dx²−y² − (dxz + dyz)/2 − dz² is +0.02, with z along the axis of Vzz. These counts move charge from anions to cations, so they compare only between sites with like neighbours, and to about 0.03 electron. A positive imbalance makes Vzz more positive, but uneven p orbitals, which aren't counted, often outweigh it.", "The isomer shift is against a source in Pt, from the density at the nucleus by a straight line that is fitted to the measured shifts of 12 sites. It misses those by nearly a fifth of their range, so the shift isn't given as a value."]}, "run_times": {"this_property": ["r²SCAN single point with electric field gradients (9 atoms, 2,420 k-points): 2.2 min on 4 vCPUs (Intel Xeon).", "r²SCAN single point with electric field gradients on a coarser k-mesh as a check (9 atoms, 1,024 k-points): 72 s on 4 vCPUs (Intel Xeon).", "r²SCAN single point (9 atoms, 588 k-points): 48 s on 4 vCPUs (AMD EPYC).", "Together these used 17 vCPU-minutes."]}}